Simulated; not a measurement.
{"formula": "La2MgPtO6", "space_group": "P2_1/c", "property": "point defect", "of": {"defect": "N on O's site", "site": ["O", "4e", 0.2567, 0.7087, 0.0443]}, "method": {"name": "DD-RSH-CAM supercell at one k-point, with the atoms held where r²SCAN left them after a search in PBEsol, and corrected for its size", "program": "VASP 6.6.1, with our DFT code for the band gap and the permittivities, and pydefect 0.10.1 for the correction", "known_error": "Four deep acceptors' levels were 0.4 to 1.2 eV deeper than measured."}, "notes": ["Each charge's spin was chosen at a k-point that splits degenerate levels, and in PBEsol unless another came close there, so a higher one may be the true one. Only the nearest neighbours are listed, so longer bonds may be left out.", "The remaining notes are on the crystal's structure and ground state.", "In our tests on compounds of Rh, Ir, Pd, Pt or Au with oxygen or a halogen, the gap in r²SCAN was typically 30 to 50% narrower than HSE06's, which may itself be too wide."], "caution": "Some of these results are doubtful; see the notes after them.", "values": {"host_band_gap_eV": 5.04, "stable_charges": [1, 0, -1], "transition_levels": [{"charges": "+1/0", "above_valence_band_eV": 1.61, "below_conduction_band_eV": 3.43}, {"charges": "0/-1", "above_valence_band_eV": 2.52, "below_conduction_band_eV": 2.52}]}, "structure": {"cell": {"a": 5.589, "b": 5.642, "c": 9.692, "beta": 125.23}, "sites": [["La", "4e", 0.2589, 0.0414, 0.7498], ["Mg", "2a", 0, 0, 0], ["Pt", "2d", 0.5, 0, 0.5], ["O", "4e", 0.1695, 0.0187, 0.2519], ["O", "4e", 0.2567, 0.7087, 0.0443], ["O", "4e", 0.3372, 0.2129, 0.0446]], "relaxed_in": "r²SCAN", "starting_structure": "a calculated one from the Open Quantum Materials Database"}, "ground_state": {"method": "r²SCAN", "program": "our DFT code", "energy_above_hull_meV_per_atom": 0, "magnetic_order": "none"}, "notes_on_the_results": {"notes": ["Charges from +1 to −1 were calculated, in a supercell of 80 atoms whose images lie 11.2 Å apart. There, at one mean-value k-point, away from Γ, VASP relaxed eleven defect structures with PBEsol, and then, with r²SCAN, the best at each charge that the defect held. A relaxation stops, often at its first step in the second functional, once it is predicted to gain under 4 meV more in the first or 8 meV in the second, and that gain is counted. One that runs out of steps may have up to 50 meV left. The size correction (after Kumagai and Oba) uses a static permittivity of 18.6 to 19.2 by axis. Of three sites it is on the one that is lowest at a charge of −1, by 0.01 and 0.02 eV in PBEsol. Its other charges were started only there, and on another site its levels may differ.", "VASP then ran DD-RSH-CAM on three of the defect's structures and on the perfect cell, with the atoms held. Those are the states that were stable in r²SCAN or might become so, and the hybrid hasn't tested any other charge. The valence-band top is the perfect cell's highest level, moved by r²SCAN's step from its k-point to the true top, and the gap of 5.0 eV is DD-RSH-CAM's by our DFT code. These values leave out spin–orbit coupling, which narrows the ground state's gap by 0.09 eV. DD-RSH-CAM's share of exact exchange falls from 100% at short range to 20% at long range, which is the inverse of the crystal's electronic permittivity, and is half way between at 0.3 Å. Where a band edge is made of d levels whose shell isn't full, DD-RSH-CAM's gap can be far too wide: by 1 to 3 eV in the monoxides from MnO to NiO (Liu et al., 2020, J. Phys.: Condens. Matter 32, 015502). In our tests it is 0.7 eV too wide in TiO₂, whose shell is empty, and in LiCoO₂, whose cobalt has no moment, it is 6.5 eV where HSE06 gives 4.2.", "As the Fermi level rises through the gap, the defect's charge goes from +1 to 0, then −1. (+1/0) lies 1.61 eV above the valence-band top and 3.43 eV below the conduction-band bottom. (0/−1) lies 2.52 eV above the valence-band top and 2.52 eV below the conduction-band bottom.", "Counting from the valence-band top, the study from r²SCAN's energies, in HSE06's gap of 3.9 eV, has (+1/0) at 1.15 eV; (0/−1) at 1.75 eV. That puts (+1/0) 2.75 eV and (0/−1) 2.15 eV below HSE06's conduction-band bottom.", "At a charge of −1, it has 1 Pt at 2.02 Å, 1 Mg at 2.06 Å and 3 La at 2.39 to 2.69 Å, where O had 1 Pt at 2.02 Å, 1 Mg at 2.06 Å and 3 La at 2.44 to 2.80 Å. At a charge of 0, with one unpaired electron and 74% of the atoms' spin on one N, it has 1 Pt at 1.95 Å, 1 Mg at 2.12 Å and 3 La at 2.53 to 2.82 Å, where O had 1 Pt at 2.02 Å, 1 Mg at 2.06 Å and 3 La at 2.44 to 2.80 Å. At a charge of +1, with two unpaired electrons and 67% of the atoms' spin on one N, it has 1 Pt at 1.87 Å, 1 Mg at 2.17 Å and 3 La at 2.66 to 2.86 Å, where O had 1 Pt at 2.02 Å, 1 Mg at 2.06 Å and 3 La at 2.44 to 2.80 Å.", "At a charge of +1, DD-RSH-CAM leaves a force of 0.9 eV/Å, net of any in the perfect cell, on an atom, so that state might gain up to some tenths of an eV by relaxing."]}, "run_times": {"this_property": ["Our DFT code, r²SCAN DFPT permittivity and Born charges with their ground state (20 atoms, 75 k-points, further k-points of its own for the field's response): 23 s on 16 vCPUs (AMD EPYC).", "Our DFT code, RPA@r²SCAN dielectric matrix at one q-point with its ground state (20 atoms, 2 k-points, 1,041 empty bands, 150 eV screening cutoff): 24 s on 16 vCPUs (AMD EPYC).", "Our DFT code, DD-RSH-CAM single point (20 atoms, 32 k-points): 89 s on 16 vCPUs (AMD EPYC).", "Our DFT code, DD-RSH-CAM's screened stand-in single point with band energies (20 atoms, 32 k-points, bands at 1 k-point): 1.8 min on 16 vCPUs (AMD EPYC).", "Our DFT code, r²SCAN single point (20 atoms, 36 k-points): 13 s on 4 vCPUs (AMD EPYC).", "Our DFT code, HSE06 single point with band energies (20 atoms, 32 k-points, bands at 1 k-point): 1.9 min on 16 vCPUs (AMD EPYC).", "Our DFT code, r²SCAN single point with band energies (20 atoms, 72 k-points, bands at 4 k-points): 22 s on 4 vCPUs (AMD EPYC).", "Our DFT code, r²SCAN DFPT Γ-point phonons, permittivity and Born charges with their ground state (20 atoms, 75 k-points, further k-points of its own for the field's response): 63 s on 16 vCPUs (AMD EPYC).", "pydefect, finite-size charge corrections, 13 runs: 2 to 3 s each on 4 vCPUs (Intel Xeon), summing to 29 s.", "Its runs, timed or not, include those on the perfect crystal, and the semilocal search for the defect's structures."]}}